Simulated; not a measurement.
{"formula": "Y5Co4", "space_group": "C2/m", "property": "magnetic moments under pressure", "method": {"name": "r²SCAN, from cells of slightly less and more volume with the shape and atoms relaxed, at 0 K", "program": "dft", "known_error": "In our tests of r²SCAN on three strongly magnetic metals, the net moment's fall with pressure was within 12% of the measured one in two of them, but three times too small in YFe₂, and in 29 crystals whose d ln m/d ln V was 1 or more, another meta-GGA found no magnetic order in half, and typically differed by a factor of two in the rest."}, "notes": ["The remaining notes are on the crystal's structure and ground state.", "r²SCAN puts the magnetic metals Cr, Fe and Co too low in energy beside many of their compounds, so one that has been made can seem unstable, most of all where that element is among its competing phases.", "r²SCAN can give a metal moments that are too large, or that the real one lacks, and can choose the wrong order."], "caution": "Some of these results are doubtful; see the notes after them.", "structure": {"cell": {"a": 10.606, "b": 4.173, "c": 9.501, "beta": 110.38}, "sites": [["Y", "2a", 0, 0, 0], ["Y", "4i", 0.1109, 0, 0.3952], ["Y", "4i", 0.2364, 0, 0.8227], ["Co", "4i", 0.4134, 0, 0.3901], ["Co", "4i", 0.4567, 0, 0.1773]], "relaxed_in": "r²SCAN", "starting_structure": "a calculated one from the Alexandria database"}, "values": {"log_moment_slope_with_log_volume": null, "hydrostatic_bulk_modulus_GPa": null}, "ground_state": {"method": "r²SCAN", "program": "dft", "energy_above_hull_meV_per_atom": 66, "magnetic_order": "antiferromagnetic"}, "notes_on_the_results": {"notes": ["Under pressure the cell's shape doesn't follow smoothly, so the numbers that follow may be far off, and don't count as results. With 2% less and more volume (steps of 0.02 in ln V), and the shape and atoms relaxed, in the same magnetic order, the pressure changes by +1.27 and −1.13 GPa, which is a bulk modulus of 60.0 GPa. Each 1% of volume changes a by 0.74%, b by 0.01% and c by 0.28%, and the angles too. The integral of the spin density's size, which is 0.98 μB per atom, changes by −2.37% when squeezed and by +2.01% when stretched, so d ln m/d ln V is 1.10.", "The remaining notes are on the crystal's structure and ground state.", "In its magnetic order, a distortion strains the crystal by up to 0.7% and shifts atoms by up to 0.02 Å, which is averaged out in the structure that is given."]}, "run_times": {"this_property": ["r²SCAN relaxation in a fixed cell, 11 runs (18 atoms, 256 k-points, spin-polarised): from 2.7 min (4 steps) to 5.3 min (5 steps) on 16 vCPUs (AMD EPYC), summing to 47 min."]}}